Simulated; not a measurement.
{"formula": "ZrRh3Al2", "space_group": "P4/mmm", "property": "orbital make-up of the electronic states", "method": {"name": "r²SCAN, with Löwdin's projections of the states", "program": "our DFT code", "known_error": "In our tests on 61 crystals, our DFT code and VASP agreed within 0.05 eV on a centre and 1 point on a share nine times in ten, but another choice of orbitals often changes a share by 10 to 60% of itself, and typically moves a centre by 0.1 eV, or by 0.3 for an early metal's d and 0.7 for a metal's p."}, "notes": ["Our DFT code projects the states on free atoms' orbitals, made orthogonal by Löwdin's method, and our own script averages over energy, so counts and shares are approximate.", "A shell's centre is the mean energy of the middle 80% of its filled states, over all its element's atoms, and its marks are the means around their 10% and 90% points. Its count includes its share of the bonds, so a formally empty shell has one too.", "Energies are from the Fermi level, and states are counted down to −12 eV, or −17 for Zr 4d and Al 3p. A shell may have gaps between its marks, so its centre is a mean and needn't be a level. Weight in a distant band can pull a mark far out, and the centre too.", "Densities of states are of both spins, and are converged to about 5%, except beside narrow peaks and in dips. Those at the Fermi level are averaged over about 0.1 eV, so beside a steep edge they take in its tail.", "The rest of the states lies in shells that aren't named, such as most elements' outer s, or in no orbital, as between the atoms. Most metals' empty p shells aren't projected on, so their neighbours' counts and shares take in part of that weight."], "values": {"filled_shells": {"Zr 4d": {"electrons_per_atom": 2.9, "centre_eV": -2.48, "lower_mark_eV": -4.5, "upper_mark_eV": -0.4}, "Rh 4d": {"electrons_per_atom": 8.4, "centre_eV": -2.93, "lower_mark_eV": -4.9, "upper_mark_eV": -1.4}, "Al 3p": {"electrons_per_atom": 2.1, "centre_eV": -4.1, "lower_mark_eV": -7.3, "upper_mark_eV": -1.0}}, "states_at_the_fermi_level_per_eV_per_atom": 0.42, "mean_states_per_eV_per_atom_in_ranges_from_the_fermi_level": {"−1.5 to 0 eV": 0.55, "−0.3 to 0 eV": 0.44, "0 to 0.3 eV": 0.42, "0 to 1.5 eV": 0.44}, "shares_at_the_fermi_level_percent": {"Rh 4d": 39, "Zr 4d": 36, "Al 3p": 12, "the rest": 14}, "states_at_the_fermi_level_per_eV_per_atom_of_its_element": {"Zr 4d": 0.89, "Rh 4d": 0.32, "Al 3p": 0.14}}, "structure": {"cell": {"a": 2.979, "c": 9.89}, "sites": [["Zr", "1a", 0, 0, 0], ["Rh", "1d", 0.5, 0.5, 0.5], ["Rh", "2h", 0.5, 0.5, 0.1962], ["Al", "2g", 0, 0, 0.3451]], "relaxed_in": "r²SCAN", "starting_structure": "a calculated one from the Alexandria database"}, "ground_state": {"method": "r²SCAN", "program": "our DFT code", "energy_above_hull_meV_per_atom": 52, "magnetic_order": "none"}, "notes_on_the_results": {"notes": ["Within 1.5 eV of the Fermi level the density of states, per eV and atom and averaged over about 0.1 eV, is highest (1.14) at the lower end of that range. Within 1.5 eV of the Fermi level it is lowest (0.34) at +0.55 eV."]}, "run_times": {"this_property": ["Our DFT code, r²SCAN single point with density of states (6 atoms, 576 k-points, 3,388-point k-mesh for the density of states): 31 s on 4 vCPUs (AMD EPYC)."]}}